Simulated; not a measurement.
{"material": "amorphous Tm₂O₃ on GaN", "family": "amorphous insulators on GaN and silicon carbide", "design": {"channel": "GaN", "host": "Tm", "guest": null, "share": 0.5, "nitrogen": 0}, "what": "one cell of amorphous Tm₂O₃", "formula": "Tm40O60", "method": "Quenched from the melt with the learned potential PET-MAD, which also gave the vibrations, and relaxed with its cell in r²SCAN (our DFT code). The gap with vibrations is from one snapshot, so its difference from the gap at rest is noisy. A gap is at Γ. It passes over one filled level for every 20 anions, and up to as many empty ones that are spread over fewer than ten atoms. The optical permittivity is from r²SCAN in VASP.", "check_against_measurements": {"summary": "Barriers for holes were compared with 18 photoemission values from three groups, mostly of simple oxides on GaN. A change of insulator within one group's values was 0.63 eV off, against 1.03 eV for predicting no change, but among the metal oxides alone it was hardly better than predicting no change. Barriers for electrons failed the same check (1.6 eV off, no better than no change), and oxynitrides, the interface's own dipole and the other properties are unchecked.", "properties": {"barrier for holes": {"bar": "missed, with an error in a change of 0.63 eV, where 0.5 was allowed and predicting no change gives 1.03", "least_change_taken_as_resolved": "0.65 eV"}}, "failed": {"barrier for electrons": "an error in a change of 1.63 eV, against a bar of 0.50 and 1.60 for predicting no change"}}, "known_limit": "Against 12 measured cases on GaN and SiC, ten of this method's conduction edges were within about 0.8 eV, as often high as low. MgO's was about 3 eV too low, and that of an oxide of Al and Ti 1.5 eV too high. So a change in the barrier for electrons between insulators was no better than predicting none. Where our DFT code holds a lanthanide's 4f shell in the core, it uses pslibrary's PAW files with an added f projector. That projector was set by agreement with VASP, so a repeat in VASP isn't wholly independent.", "caveats": ["The learned potential treated Tm as Lu. DFT has Tm with its 4f shell in the core, so the edges leave out any 4f levels.", "By our own rule, a cell is partly crystallised if its cations' strongest Bragg peak is over half a perfect crystal's. Glassy ones have 0.15 to 0.4 of it, and some lie between.", "The hybrid's gaps of these glasses can miss those of real films by about 2 eV either way. Silica's is 9.9 eV against a measured 8.9 (Afanas'ev and Stesmans, 2000), and MgO's barriers on GaN are 2.3 eV for holes and 0.1 for electrons, against a measured 1.2 and 2.8 (Supardan and colleagues, 2019)."], "quench_ps": 15.3, "partly_crystallised": true, "density_g_cm3": 9.058, "optical_permittivity_zz": 3.769, "gap_ev": {"r2scan": 4.318, "hse06": 5.306, "dielectric_dependent_pbe0": 6.181, "dielectric_dependent_pbe0_with_vibrations": 6.045}, "cations": {"Tm": {"anions_around": 6.2, "median_bond_angstrom": 2.234}}, "largest_force_left_ev_angstrom": 0.007, "structure_from_learned_potential": {"lattice_angstrom": [[11.203, 0.0, 0.0], [0.0, 11.203, 0.0], [0.0, 0.0, 11.203]], "sites_fractional": [["O", 0.1523, 0.7897, 0.8027], ["Tm", 0.9256, 0.7307, 0.1713], ["O", 0.2157, 0.5312, 0.8438], ["O", 0.9014, 0.3715, 0.2973], ["Tm", 0.0165, 0.6513, 0.4457], ["Tm", 0.4601, 0.6604, 0.3848], ["O", 0.8823, 0.8509, 0.7314], ["Tm", 0.7373, 0.5535, 0.4135], ["O", 0.6893, 0.1089, 0.188], ["O", 0.2358, 0.2246, 0.0446], ["Tm", 0.0534, 0.4095, 0.1933], ["O", 0.7749, 0.1841, 0.413], ["Tm", 0.8681, 0.475, 0.9749], ["O", 0.2266, 0.457, 0.097], ["O", 0.7808, 0.1218, 0.7124], ["Tm", 0.5292, 0.7954, 0.8292], ["Tm", 0.3585, 0.1127, 0.9242], ["Tm", 0.2523, 0.14, 0.3984], ["O", 0.3436, 0.7611, 0.2729], ["Tm", 0.6408, 0.0418, 0.8185], ["O", 0.9752, 0.0788, 0.9826], ["O", 0.4744, 0.196, 0.0612], ["Tm", 0.7477, 0.2543, 0.5863], ["Tm", 0.7553, 0.2843, 0.2265], ["O", 0.5856, 0.9822, 0.3742], ["O", 0.9917, 0.3343, 0.023], ["O", 0.7332, 0.1558, 0.948], ["O", 0.3796, 0.4913, 0.3212], ["O", 0.0156, 0.5758, 0.0934], ["Tm", 0.6271, 0.8034, 0.1152], ["Tm", 0.9861, 0.9465, 0.5988], ["O", 0.4976, 0.4299, 0.8104], ["Tm", 0.6176, 0.5363, 0.1267], ["O", 0.9399, 0.3048, 0.5685], ["O", 0.6363, 0.418, 0.2958], ["O", 0.7233, 0.3877, 0.0672], ["O", 0.4142, 0.6661, 0.754], ["O", 0.5139, 0.1864, 0.8117], ["O", 0.2127, 0.9904, 0.9961], ["Tm", 0.8151, 0.0253, 0.0656], ["Tm", 0.3071, 0.8725, 0.1149], ["Tm", 0.5673, 0.5485, 0.6706], ["Tm", 0.357, 0.3291, 0.155], ["O", 0.4831, 0.9247, 0.1238], ["O", 0.0376, 0.3318, 0.7834], ["O", 0.6082, 0.6658, 0.5112], ["Tm", 0.8234, 0.7482, 0.8791], ["O", 0.0949, 0.7544, 0.2807], ["Tm", 0.1034, 0.6614, 0.9371], ["Tm", 0.2484, 0.4718, 0.479], ["O", 0.5282, 0.6839, 0.9956], ["O", 0.1346, 0.2471, 0.2782], ["O", 0.2591, 0.2834, 0.5363], ["O", 0.7717, 0.6433, 0.0502], ["O", 0.975, 0.8132, 0.9921], ["O", 0.5341, 0.2064, 0.5577], ["O", 0.2269, 0.9988, 0.2525], ["Tm", 0.1069, 0.1082, 0.1313], ["Tm", 0.2258, 0.6172, 0.213], ["O", 0.6658, 0.423, 0.5479], ["O", 0.7917, 0.876, 0.1902], ["O", 0.3338, 0.9883, 0.4891], ["Tm", 0.7732, 0.0001, 0.3408], ["O", 0.039, 0.0708, 0.7429], ["O", 0.2643, 0.7001, 0.0403], ["Tm", 0.4137, 0.2981, 0.6914], ["O", 0.7992, 0.3788, 0.8132], ["Tm", 0.5108, 0.0161, 0.538], ["Tm", 0.9683, 0.218, 0.3924], ["O", 0.2649, 0.2337, 0.7942], ["Tm", 0.5949, 0.3064, 0.9402], ["O", 0.8417, 0.9021, 0.4856], ["O", 0.6794, 0.6828, 0.7626], ["O", 0.0978, 0.8052, 0.5399], ["Tm", 0.5105, 0.3537, 0.4274], ["O", 0.4554, 0.9605, 0.8677], ["O", 0.8731, 0.6373, 0.3217], ["Tm", 0.0697, 0.9422, 0.8806], ["O", 0.6046, 0.6705, 0.2583], ["Tm", 0.5112, 0.0803, 0.2185], ["O", 0.425, 0.457, 0.567], ["O", 0.4753, 0.438, 0.0512], ["O", 0.602, 0.9088, 0.6689], ["O", 0.7013, 0.8932, 0.9453], ["O", 0.9431, 0.5929, 0.8424], ["Tm", 0.9408, 0.4749, 0.6853], ["Tm", 0.2291, 0.6771, 0.6766], ["Tm", 0.7451, 0.7838, 0.6048], ["Tm", 0.3886, 0.564, 0.9289], ["O", 0.0812, 0.0948, 0.4935], ["Tm", 0.2246, 0.8504, 0.4006], ["O", 0.1091, 0.5412, 0.597], ["O", 0.4139, 0.2223, 0.314], ["O", 0.859, 0.6087, 0.5612], ["O", 0.1225, 0.5153, 0.3432], ["Tm", 0.8958, 0.2046, 0.8466], ["Tm", 0.1629, 0.3562, 0.9222], ["O", 0.2984, 0.676, 0.4926], ["Tm", 0.1152, 0.2185, 0.6539], ["O", 0.9262, 0.0997, 0.2319]]}, "structure_after_r2scan": {"lattice_angstrom": [[11.238, 0.204, -0.018], [0.204, 11.237, -0.056], [-0.018, -0.056, 11.208]], "sites_fractional": [["O", 0.1518, 0.7849, 0.8073], ["Tm", 0.9258, 0.7317, 0.1726], ["O", 0.2183, 0.5281, 0.845], ["O", 0.8927, 0.3796, 0.3063], ["Tm", 0.0162, 0.6573, 0.4489], ["Tm", 0.4607, 0.6551, 0.3864], ["O", 0.879, 0.8486, 0.7291], ["Tm", 0.7452, 0.5443, 0.4049], ["O", 0.688, 0.1101, 0.1878], ["O", 0.2388, 0.2257, 0.0491], ["Tm", 0.046, 0.4163, 0.2006], ["O", 0.7758, 0.1855, 0.417], ["Tm", 0.8671, 0.474, 0.9721], ["O", 0.2197, 0.4569, 0.1016], ["O", 0.7871, 0.1143, 0.7107], ["Tm", 0.5287, 0.7945, 0.8265], ["Tm", 0.3609, 0.1138, 0.9262], ["Tm", 0.2513, 0.1409, 0.3975], ["O", 0.3444, 0.7622, 0.2756], ["Tm", 0.644, 0.0386, 0.8153], ["O", 0.9741, 0.0789, 0.9853], ["O", 0.4769, 0.1998, 0.0604], ["Tm", 0.7496, 0.2553, 0.5935], ["Tm", 0.7614, 0.2813, 0.2192], ["O", 0.5886, 0.9862, 0.3726], ["O", 0.9906, 0.3312, 0.0306], ["O", 0.7341, 0.154, 0.9451], ["O", 0.3776, 0.4901, 0.3173], ["O", 0.0086, 0.5747, 0.09], ["Tm", 0.6273, 0.8026, 0.1163], ["Tm", 0.9784, 0.9501, 0.6032], ["O", 0.5006, 0.4297, 0.8077], ["Tm", 0.6154, 0.5366, 0.1231], ["O", 0.9413, 0.3018, 0.5739], ["O", 0.6346, 0.4145, 0.2902], ["O", 0.7245, 0.3872, 0.062], ["O", 0.4148, 0.6657, 0.7517], ["O", 0.5147, 0.1857, 0.8112], ["O", 0.2145, 0.9933, 0.997], ["Tm", 0.8151, 0.0225, 0.0642], ["Tm", 0.3065, 0.8712, 0.1167], ["Tm", 0.5722, 0.5454, 0.6682], ["Tm", 0.359, 0.3348, 0.157], ["O", 0.4797, 0.9274, 0.1216], ["O", 0.0371, 0.3312, 0.7887], ["O", 0.6106, 0.661, 0.5096], ["Tm", 0.8239, 0.7485, 0.8771], ["O", 0.0935, 0.757, 0.2823], ["Tm", 0.1027, 0.658, 0.9389], ["Tm", 0.2483, 0.4686, 0.4777], ["O", 0.5248, 0.6867, 0.9947], ["O", 0.1282, 0.2506, 0.2827], ["O", 0.2596, 0.2821, 0.5407], ["O", 0.768, 0.6436, 0.0483], ["O", 0.973, 0.8149, 0.992], ["O", 0.5385, 0.2071, 0.5606], ["O", 0.2239, 0.0013, 0.252], ["Tm", 0.1049, 0.1168, 0.1301], ["Tm", 0.2286, 0.6172, 0.2171], ["O", 0.6675, 0.4219, 0.5423], ["O", 0.7898, 0.8774, 0.1902], ["O", 0.3364, 0.9885, 0.4858], ["Tm", 0.7744, 0.0025, 0.3419], ["O", 0.0402, 0.0708, 0.747], ["O", 0.2616, 0.6977, 0.0434], ["Tm", 0.4133, 0.2999, 0.6917], ["O", 0.7985, 0.3768, 0.8029], ["Tm", 0.5121, 0.0176, 0.5364], ["Tm", 0.9664, 0.2194, 0.3958], ["O", 0.2669, 0.2345, 0.7968], ["Tm", 0.5925, 0.3048, 0.94], ["O", 0.8433, 0.8965, 0.4835], ["O", 0.6814, 0.6819, 0.7598], ["O", 0.0986, 0.809, 0.5457], ["Tm", 0.5168, 0.3498, 0.4262], ["O", 0.4576, 0.9632, 0.8605], ["O", 0.8752, 0.6406, 0.3222], ["Tm", 0.073, 0.9413, 0.8847], ["O", 0.6043, 0.6684, 0.2578], ["Tm", 0.5111, 0.0817, 0.217], ["O", 0.4273, 0.4569, 0.5634], ["O", 0.4727, 0.4407, 0.0484], ["O", 0.6041, 0.9073, 0.6651], ["O", 0.6988, 0.8923, 0.9457], ["O", 0.9436, 0.5896, 0.8425], ["Tm", 0.9419, 0.4743, 0.6837], ["Tm", 0.228, 0.6768, 0.6751], ["Tm", 0.7458, 0.7785, 0.5993], ["Tm", 0.3894, 0.5672, 0.9249], ["O", 0.0831, 0.0939, 0.495], ["Tm", 0.2224, 0.853, 0.4036], ["O", 0.1105, 0.5419, 0.5971], ["O", 0.4112, 0.2229, 0.3158], ["O", 0.8599, 0.6048, 0.5575], ["O", 0.1213, 0.5204, 0.3446], ["Tm", 0.8974, 0.2013, 0.8464], ["Tm", 0.1627, 0.3568, 0.927], ["O", 0.2943, 0.6744, 0.4892], ["Tm", 0.1176, 0.216, 0.6577], ["O", 0.9212, 0.1091, 0.2303]]}, "run_times": ["r²SCAN and HSE06 on the channel's crystal in our DFT code (4 atoms): 11 s on 16 vCPUs (Intel Xeon).", "melt, quench and vibrations of the glass with PET-MAD, 6 runs (100 atoms): 1,040 to 2,305 s each on 4 vCPUs (AMD EPYC, Intel Xeon).", "r²SCAN relaxation of the glass in our DFT code, 6 runs (100 atoms): 101 to 878 s each on 16 vCPUs (AMD EPYC, Intel Xeon).", "levels of the glass in our DFT code, once with HSE06 and twice with dielectric-dependent PBE0, 6 runs (100 atoms): 205 to 472 s each on 16 vCPUs (AMD EPYC, Intel Xeon).", "melt and quench of the insulator on the channel with PET-MAD, 10 runs (282 atoms): 677 to 1,463 s each on 16 vCPUs (AMD EPYC, Intel Xeon).", "r²SCAN relaxation of the stack in our DFT code, 10 runs (372 atoms): 335 to 984 s each on 16 vCPUs (AMD EPYC, Intel Xeon)."]}